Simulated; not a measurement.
{"material": "amorphous SiO₂/largely crystalline HfO₂ with an oxide layer of 75% Zr and 25% Pm", "family": "dipole layers between amorphous silica and largely crystalline hafnia", "design": {"dopant": "Zr", "codopant": "Pm", "share": 25}, "added_cations_1e14_per_cm2": {"Pm": 1.81, "Zr": 5.44}, "method": "Learned potentials made this structure. NEP89 quenched the two films, and PET-MAD relaxed them, and then, with every mass set to 25 u, melted the middle of the stack at 5000 K, held it at 3200 K for 4.5 ps, cooled it to 1400 K in 9 ps and then to 100 K, and relaxed it. r²SCAN in our DFT code at 500 eV (PAW, Γ point, dipole correction) then relaxed it for up to 12 steps, towards 0.12 eV/Å. Atoms tagged 0 stayed where the potentials put them, and those tagged 2 moved as one body. The undoped stacks' and crystalline oxides' values were calculated beforehand in our DFT code, with the same PAW files. A threshold shift is the vacuum step of a blank, which is the same stack with a layer of HfO₂, less this stack's. The learned potential is poor for open 4f shells, so it melted La in place of Pm, and only the DFT relaxation tells the two apart. There Pm is trivalent, with its 4f electrons held in the core, so their levels are left out of the gap.", "check_against_measurements": "This method missed its check: for six elements, differences between mean shifts were 0.32 V off, where 0.25 was allowed and predicting no change gives 0.44. That supports a large change's direction, and not its size. The other quantities are unchecked. No measured shift was compared for Pm. No measured shift was compared for Zr.", "limits": "There is no silicon channel, gate metal or fixed charge, and the layer was put at the interface by hand. The potentials have no explicit long-range electrostatics. PET-MAD's energies favour large dipoles more than r²SCAN's do, so it probably exaggerates differences between layers. The slab's free faces can set its gap. The melt's height is fixed by an assumed volume for each oxide, which the added thickness mostly repeats.", "note": "This is one small glass. Its step scatters from glass to glass by 0.6 to 1.2 V, depending on the layer, so only the mean of many is a prediction. A state's shares are as our DFT code divides it among the atoms, and another division would give other shares.", "caution": "Some of these results are doubtful; see the notes after them.", "zero_of_the_shifts": "The blank only adds HfO₂ to HfO₂, which should shift nothing, yet its vacuum step lies 0.26 ± 0.05 V from that of the stack with no layer, for an unknown cause. So the zero of these shifts is unsure by about that much, and those from the blank were mostly more negative than the measured ones. This layer's mean shift is negative from the blank and positive from the stack with no layer, so the calculation doesn't show which way it moves a threshold.", "threshold_shift_of_all_cells_V": {"mean": -0.224, "standard_error": 0.069, "cells": 126, "mean_from_the_stack_with_no_layer": 0.037}, "r2SCAN": {"vacuum_step_hafnia_less_silica_eV": -0.709, "slab_gap_eV": 4.413, "highest_filled_state_shares": {"O": 0.95, "Si": 0.0, "Hf": 0.04, "Pm": 0.01, "Zr": 0.0}, "lowest_empty_state_shares": {"O": 0.4, "Si": 0.0, "Hf": 0.59, "Pm": 0.0, "Zr": 0.01}, "threshold_shift_V": -1.131, "largest_force_left_eV_per_angstrom": 0.305, "dopants": {"Pm": {"effective_coordination_number": 7.36, "oxygen_bond_angstrom": 2.456, "share_of_its_oxygens_on_Si": 0.12, "share_of_its_oxygens_on_Hf": 0.75}, "Zr": {"effective_coordination_number": 5.16, "oxygen_bond_angstrom": 2.073, "share_of_its_oxygens_on_Si": 0.31, "share_of_its_oxygens_on_Hf": 0.58}}, "Si_O_Si_bridges": 44, "oxygens_on_one_Si": 8, "O_O_bonds": 0}, "structure_from_the_learned_potentials": {"cell_angstrom": [10.5, 10.5, 29.0], "elements": "O Si O Si O O Si Si O Si O Si O O O O Si O O O O Si Si O O O Si O O O O O Si O O O O Si O O O O Si O O Si Si Si O O O Si O O Si O O O O O O Si Si O O O O O Si Si Si Si O Hf O O Hf O O O Hf Hf O O O Hf O Hf O Hf O O Hf O O O O Hf O O O O O Hf Hf O O Hf Hf O O Hf Hf O Hf O O Hf O O O O O O O O Hf O Hf O Hf O O O O O O Hf O O O Hf Hf Hf Pm O Zr O O O O O O O Zr Zr O O Zr O Zr O Pm Zr O O O", "tags": "00111000011111000101011110011001010101110110101111110011011000000000001111222222211212111121222212111111212122222222212111122221112212121111211111111111111111111111111", "positions_angstrom": [[10.264, 2.8, 5.284], [2.263, 7.018, 6.829], [6.243, 7.953, 11.337], [7.427, 0.628, 12.315], [3.668, 7.616, 10.981], [3.798, 2.827, 8.074], [10.419, 5.594, 7.324], [8.931, 3.667, 5.793], [3.517, 6.931, 5.826], [5.511, 5.395, 13.255], [5.225, 1.795, 9.822], [3.719, 2.355, 9.626], [3.314, 3.448, 10.721], [4.667, 9.785, 10.262], [2.628, 7.058, 8.409], [5.298, 7.05, 7.65], [6.586, 6.3, 8.242], [7.666, 9.772, 13.155], [7.691, 7.498, 8.307], [8.61, 6.778, 10.577], [1.378, 5.684, 6.646], [1.671, 0.986, 11.278], [4.791, 8.69, 11.415], [9.254, 2.523, 9.835], [0.454, 0.032, 10.829], [4.754, 1.205, 6.132], [3.985, 2.627, 6.469], [7.028, 0.285, 10.742], [4.993, 6.503, 14.321], [5.816, 10.239, 8.103], [1.142, 0.468, 5.915], [2.386, 0.308, 12.544], [9.658, 3.0, 8.354], [4.604, 9.447, 12.835], [2.437, 2.69, 5.921], [2.637, 1.19, 9.985], [10.167, 6.987, 8.101], [7.036, 6.58, 11.007], [4.287, 5.058, 12.301], [3.643, 0.726, 14.78], [7.506, 3.908, 5.007], [1.2, 8.119, 10.289], [5.776, 0.284, 9.679], [3.308, 9.922, 7.225], [8.857, 1.519, 12.253], [5.055, 7.336, 6.062], [0.439, 9.417, 9.7], [9.033, 7.524, 9.164], [6.345, 5.792, 9.759], [6.581, 1.725, 13.18], [9.388, 9.04, 9.502], [2.832, 4.686, 11.652], [1.452, 8.335, 6.321], [1.031, 9.946, 8.321], [2.457, 7.147, 10.012], [2.169, 5.67, 10.544], [5.306, 8.948, 5.839], [1.757, 4.683, 12.848], [9.347, 3.943, 12.211], [5.923, 6.235, 5.197], [10.247, 4.506, 8.507], [1.723, 9.815, 6.899], [6.281, 4.722, 5.768], [6.855, 5.044, 7.257], [4.933, 3.802, 5.84], [8.547, 2.899, 7.176], [9.44, 5.187, 6.103], [0.447, 2.175, 7.769], [0.943, 2.064, 6.2], [4.836, 10.209, 6.797], [3.316, 10.072, 13.686], [9.747, 2.601, 11.389], [9.267, 2.566, 18.141], [2.673, 1.318, 16.635], [0.665, 6.346, 23.93], [0.66, 8.788, 23.991], [9.415, 2.4, 23.569], [2.411, 6.396, 21.971], [4.16, 6.345, 23.928], [2.412, 1.148, 21.987], [2.411, 7.642, 23.56], [4.078, 4.14, 18.098], [6.224, 5.62, 18.208], [9.411, 9.12, 22.178], [4.293, 5.602, 16.587], [5.914, 2.4, 23.569], [2.192, 10.424, 18.298], [6.115, 1.299, 19.782], [4.423, 0.287, 17.171], [2.358, 6.41, 19.87], [5.908, 6.4, 21.97], [0.603, 2.487, 19.967], [0.664, 4.983, 22.453], [2.412, 3.866, 22.172], [7.663, 8.788, 23.993], [0.662, 3.545, 23.988], [7.732, 10.41, 20.33], [9.412, 7.644, 23.561], [7.75, 2.48, 20.162], [3.957, 7.758, 19.866], [9.775, 7.299, 13.691], [5.6, 3.01, 18.916], [4.214, 0.209, 20.141], [9.444, 6.607, 19.758], [4.162, 10.235, 22.469], [0.59, 0.006, 20.431], [9.415, 6.396, 21.974], [0.602, 3.827, 18.472], [7.663, 10.236, 22.471], [5.914, 3.871, 22.174], [7.663, 1.103, 23.946], [2.413, 2.398, 23.569], [0.662, 10.235, 22.47], [9.416, 3.866, 22.17], [7.666, 4.982, 22.451], [0.666, 1.101, 23.946], [4.16, 8.786, 23.99], [9.435, 1.272, 19.869], [4.163, 1.1, 23.945], [6.847, 0.578, 18.045], [4.197, 5.2, 20.154], [9.46, 5.08, 18.396], [1.42, 6.248, 15.308], [5.913, 9.124, 22.182], [7.666, 3.545, 23.984], [5.913, 1.152, 21.987], [5.911, 7.642, 23.56], [7.309, 7.161, 15.57], [7.785, 9.222, 18.598], [9.103, 7.793, 18.082], [4.162, 4.982, 22.452], [2.411, 9.121, 22.178], [7.637, 5.263, 20.309], [9.413, 1.147, 21.988], [9.554, 0.007, 18.245], [7.66, 6.348, 23.924], [4.053, 2.9, 16.446], [2.21, 1.126, 19.926], [0.656, 5.201, 20.358], [8.475, 1.874, 15.171], [4.162, 3.543, 23.985], [6.251, 5.574, 16.078], [4.03, 9.274, 18.405], [5.888, 6.775, 19.839], [0.569, 8.724, 17.258], [9.087, 9.62, 15.876], [0.183, 5.552, 13.859], [0.835, 2.352, 11.589], [7.004, 3.782, 16.683], [1.006, 0.277, 15.98], [3.002, 8.051, 17.162], [5.909, 8.441, 18.36], [2.815, 2.565, 18.654], [2.22, 5.132, 18.267], [8.106, 3.252, 13.776], [9.818, 1.243, 16.515], [0.809, 7.603, 19.428], [6.86, 5.712, 12.362], [7.635, 3.943, 18.67], [6.221, 4.292, 14.266], [3.196, 7.026, 15.435], [2.754, 8.718, 14.399], [5.905, 1.615, 15.884], [8.383, 8.451, 14.496], [9.311, 4.512, 14.766], [0.945, 2.657, 16.811], [7.672, 7.784, 20.111]]}, "structure_after_r2SCAN": {"cell_angstrom": [10.5, 10.5, 29.0], "elements": "O Si O Si O O Si Si O Si O Si O O O O Si O O O O Si Si O O O Si O O O O O Si O O O O Si O O O O Si O O Si Si Si O O O Si O O Si O O O O O O Si Si O O O O O Si Si Si Si O Hf O O Hf O O O Hf Hf O O O Hf O Hf O Hf O O Hf O O O O Hf O O O O O Hf Hf O O Hf Hf O O Hf Hf O Hf O O Hf O O O O O O O O Hf O Hf O Hf O O O O O O Hf O O O Hf Hf Hf Pm O Zr O O O O O O O Zr Zr O O Zr O Zr O Pm Zr O O O", "tags": "00111000011111000101011110011001010101110110101111110011011000000000001111222222211212111121222212111111212122222222212111122221112212121111211111111111111111111111111", "positions_angstrom": [[10.264, 2.8, 5.284], [2.263, 7.018, 6.829], [6.299, 8.057, 10.758], [7.463, 0.373, 12.271], [3.691, 7.578, 10.785], [3.798, 2.827, 8.074], [10.419, 5.594, 7.324], [8.931, 3.667, 5.793], [3.517, 6.931, 5.826], [5.724, 5.414, 12.947], [5.248, 1.834, 9.803], [3.725, 2.355, 9.63], [3.312, 3.441, 10.73], [4.545, 9.905, 10.225], [2.628, 7.058, 8.409], [5.298, 7.05, 7.65], [6.586, 6.3, 8.242], [7.804, 9.414, 12.88], [7.691, 7.498, 8.307], [8.749, 6.842, 10.514], [1.378, 5.684, 6.646], [1.731, 0.875, 11.325], [4.837, 8.628, 11.139], [9.351, 2.502, 9.861], [0.46, 0.012, 10.834], [4.754, 1.205, 6.132], [3.985, 2.627, 6.469], [7.018, 0.231, 10.681], [5.051, 6.252, 14.14], [5.816, 10.239, 8.103], [1.142, 0.468, 5.915], [2.503, 0.009, 12.445], [9.658, 3.0, 8.354], [4.762, 9.083, 12.68], [2.437, 2.69, 5.921], [2.629, 1.21, 10.006], [10.167, 6.987, 8.101], [7.168, 6.702, 10.844], [4.619, 5.199, 11.825], [3.828, -0.087, 14.693], [7.506, 3.908, 5.007], [1.137, 8.089, 10.266], [5.756, 0.306, 9.662], [3.308, 9.922, 7.225], [8.815, 1.384, 12.205], [5.055, 7.336, 6.062], [0.422, 9.423, 9.688], [9.058, 7.591, 9.104], [6.509, 5.691, 9.74], [6.556, 1.268, 13.278], [9.371, 9.121, 9.405], [3.058, 4.766, 11.604], [1.452, 8.335, 6.321], [1.031, 9.946, 8.321], [2.387, 7.115, 9.991], [2.132, 5.653, 10.602], [5.306, 8.948, 5.839], [2.3, 4.827, 13.042], [9.421, 3.801, 12.304], [5.923, 6.235, 5.197], [10.247, 4.506, 8.507], [1.723, 9.815, 6.899], [6.281, 4.722, 5.768], [6.855, 5.044, 7.257], [4.933, 3.802, 5.84], [8.547, 2.899, 7.176], [9.44, 5.187, 6.103], [0.447, 2.175, 7.769], [0.943, 2.064, 6.2], [4.836, 10.209, 6.797], [3.36, 9.494, 13.455], [9.778, 2.474, 11.444], [9.307, 1.773, 17.702], [2.756, 0.569, 16.349], [0.708, 5.508, 23.441], [0.702, 7.95, 23.503], [9.457, 1.562, 23.08], [2.453, 5.557, 21.483], [4.203, 5.507, 23.44], [2.454, 0.31, 21.499], [2.453, 6.803, 23.072], [4.135, 3.386, 17.597], [6.177, 4.756, 17.752], [9.454, 8.282, 21.69], [4.228, 4.892, 16.089], [5.956, 1.562, 23.08], [2.251, 9.594, 17.893], [6.131, 0.41, 19.151], [4.614, -0.3, 17.128], [2.414, 5.57, 19.4], [5.951, 5.561, 21.482], [0.64, 1.665, 19.497], [0.707, 4.145, 21.965], [2.454, 3.028, 21.683], [7.705, 7.95, 23.505], [0.705, 2.707, 23.499], [7.735, 9.571, 19.804], [9.454, 6.806, 23.073], [7.714, 1.636, 19.639], [4.01, 6.91, 19.394], [9.711, 6.684, 13.315], [5.764, 2.121, 18.13], [4.26, -0.665, 19.76], [9.537, 5.808, 19.258], [4.204, 9.396, 21.981], [0.624, -0.805, 19.968], [9.457, 5.558, 21.486], [0.624, 3.041, 18.032], [7.706, 9.398, 21.983], [5.956, 3.032, 21.686], [7.706, 0.265, 23.458], [2.455, 1.56, 23.081], [0.704, 9.397, 21.982], [9.458, 3.028, 21.681], [7.708, 4.144, 21.962], [0.708, 0.263, 23.457], [4.203, 7.948, 23.501], [9.458, 0.452, 19.41], [4.206, 0.262, 23.456], [7.092, -0.256, 17.455], [4.257, 4.352, 19.678], [9.491, 4.282, 17.92], [1.12, 5.997, 15.271], [5.956, 8.286, 21.693], [7.708, 2.707, 23.496], [5.955, 0.314, 21.499], [5.954, 6.804, 23.072], [7.344, 6.672, 15.348], [7.882, 8.372, 18.061], [9.24, 6.978, 17.598], [4.204, 4.144, 21.964], [2.454, 8.283, 21.69], [7.667, 4.407, 19.803], [9.456, 0.309, 21.5], [9.698, -0.834, 17.836], [7.703, 5.51, 23.436], [4.067, 2.187, 15.988], [2.246, 0.312, 19.484], [0.698, 4.378, 19.866], [8.568, 1.162, 14.965], [4.204, 2.705, 23.497], [6.211, 5.096, 15.704], [4.088, 8.476, 18.018], [5.948, 5.963, 19.387], [0.69, 7.934, 16.805], [9.232, 8.886, 15.472], [0.2, 5.068, 13.694], [0.873, 2.208, 11.781], [7.123, 3.204, 15.913], [1.165, -0.521, 15.58], [3.091, 7.404, 16.63], [5.967, 7.632, 17.922], [2.954, 1.77, 18.286], [2.261, 4.308, 17.792], [8.163, 2.862, 14.025], [9.94, 0.382, 16.137], [0.916, 6.789, 18.938], [7.034, 6.203, 12.367], [7.685, 3.123, 18.188], [6.414, 4.172, 13.728], [3.069, 6.336, 14.954], [2.731, 8.06, 13.873], [5.947, 0.9, 15.618], [8.355, 7.867, 14.092], [9.641, 3.899, 14.853], [1.046, 1.838, 16.44], [7.759, 6.934, 19.598]]}, "notes_on_the_results": {"known_limit": "Where our DFT code holds a lanthanide's 4f shell in the core, it uses pslibrary's PAW files with an added f projector. That projector was set by agreement with VASP, so a repeat in VASP isn't wholly independent. "}, "run_times": ["melt and quench of 2 cells with the learned potential PET-MAD, 64 runs (167 atoms): 2,367 to 5,759 s each on 4 vCPUs (AMD EPYC, Intel Xeon).", "r²SCAN relaxation in our DFT code, 127 runs (167 atoms): 127 to 958 s each on 16 vCPUs (AMD EPYC, Intel Xeon).", "HSE06 single point in our DFT code, 4 runs (167 atoms): 510 to 1,216 s each on 16 vCPUs (AMD EPYC, Intel Xeon)."]}